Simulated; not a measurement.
{"formula": "K3CeAc3O8", "space_group": "R-3m", "property": "relaxed structure and formation energy", "method": {"name": "r²SCAN", "program": "dft", "known_error": "On oxides and halides in our tests, it missed measured formation enthalpies by 0.07 eV per atom and volumes by 1% on average."}, "notes": ["A learned potential took the relaxation's first steps, and DFT finished it. No distortion of lower symmetry was looked for, except any that an order of spins or orbitals brings, so the crystal may be unstable against one.", "The values with spin–orbit coupling rest on a further run, with no atom moved. All the others leave it out.", "The hull is built from a list of measured and predicted phases of these elements, in the same method. Most of those were relaxed by a learned potential and then loosely by DFT, which in a few left the potential's cell as it was.", "A label such as O1 counts that element's sites, in the structure's order.", "The formation energy is relative to bcc K, fcc Ce, fcc Ac and O₂ molecules.", "Our list of phases has no other structure of this formula, so none was compared.", "Actinium has no stable isotope, so this crystal is radioactive.", "The gap in r²SCAN is typically 20 to 30% too narrow, by our tests.", "With spin–orbit coupling a gap in r²SCAN is usually too narrow, so it needn't be nearer the real one than the gap without."], "structure": {"cell": {"a": 7.579, "c": 18.739}, "sites": [["K", "9d", 0.5, 0, 0.5], ["Ce", "3a", 0, 0, 0], ["Ac", "9e", 0.5, 0, 0], ["O", "6c", 0, 0, 0.2676], ["O", "18h", 0.1518, 0.8482, 0.0598]], "relaxed_in": "r²SCAN", "before_relaxation": {"source": "a calculated one from the Alexandria database", "space_group": "R-3m", "cell": {"a": 7.601, "c": 19.042}, "sites": [["K", "9d", 0.5, 0, 0.5], ["Ce", "3a", 0, 0, 0], ["Ac", "9e", 0.5, 0, 0], ["O", "6c", 0, 0, 0.2683], ["O", "18h", 0.1525, 0.8475, 0.059]]}}, "values": {"formation_energy_eV_per_atom": -2.942, "energy_above_hull_meV_per_atom": 55, "cohesive_energy_eV_per_atom": 5.6, "band_gap_eV": 2.67, "gap_is_direct": false, "least_direct_gap_eV": 2.69, "density_g_per_cm3": 5.7, "volume_Å3_per_atom": 20.72, "magnetic_order": "none", "formation_energy_with_spin_orbit_eV_per_atom": -2.942, "band_gap_with_spin_orbit_eV": 2.32, "least_direct_gap_with_spin_orbit_eV": 2.35, "dimensions_of_bonding": 3, "is_polar": false, "nearest_neighbours_Å": {"Ce–O": 2.29, "Ac–O": 2.51, "K–O": 2.89}, "neighbours": {"K": "6 O (2 at 2.89 and 4 at 2.90 Å) [KO₆ octahedron, angles 73 to 107°]", "Ce": "6 O at 2.29 Å [CeO₆ octahedron, angles 82 to 98°]", "Ac": "6 O (2 at 2.51 and 4 at 2.55 Å) [AcO₆ octahedron, angles 72 to 108°]", "O1": "3 Ac at 2.51 Å and 3 K at 2.89 Å", "O2": "1 Ce at 2.29 Å, 2 Ac at 2.55 Å and 2 K at 2.90 Å"}, "shortest_distances_of_other_pairs_Å": {"K–K": 3.79, "Ce–Ac": 3.79, "Ac–Ac": 3.79, "K–Ce": 3.81, "K–Ac": 3.81}, "lowest_mixture_of_other_formulas": [{"formula": "K2CeO3", "space_group": "C2/m", "share_of_atoms": 0.4, "formation_energy_eV_per_atom": -2.642, "structure_is_by_analogy": true}, {"formula": "Ac2O3", "space_group": "P-3m1", "share_of_atoms": 0.333, "formation_energy_eV_per_atom": -3.6, "structure_is_from": "the Materials Project"}, {"formula": "KAcO2", "space_group": "R-3m", "share_of_atoms": 0.267, "formation_energy_eV_per_atom": -2.775, "structure_is_by_analogy": true}], "energy_above_that_mixture_meV_per_atom": 55}, "notes_on_the_results": {"notes": ["Through its 6 O, Ce shares edges with 6 Ac. Through its 6 O, Ac shares edges with 2 Ce and 4 Ac. That count leaves out K.", "No moments survive from a start with parallel spins.", "The band gap is indirect, from Γ to the zone-boundary point k = (0, 0.5, 1). The least direct gap lies at Γ. Here k is in the reciprocal axes of the conventional cell."]}, "run_times": {"relaxation_and_ground_state": ["The learned potential PET-MAD, first guess at the structure, which DFT may not use (15 atoms): 11 s on 4 vCPUs (AMD EPYC).", "r²SCAN single point, 3 runs (15 atoms): from 14 s (3×3×3 k-mesh) to 39 s (3×3×3 k-mesh, spin-polarised) on 4 vCPUs (Intel Xeon), summing to 91 s.", "r²SCAN relaxation (15 atoms, 3×3×3 k-mesh, 6 steps): 74 s on 4 vCPUs (Intel Xeon).", "r²SCAN single point with band energies, 2 runs (15 atoms, 3×3×3 k-mesh): 20 s (bands at 8 k-points) and 41 s (bands at 33 k-points) on 4 vCPUs (Intel Xeon).", "r²SCAN+SOC single point with band energies, 2 runs (15 atoms, 3×3×3 k-mesh): 65 s (bands at 9 k-points) and 13 min (with a search for the band edges over many further k-points) on 16 vCPUs (Intel Xeon).", "Together these used 4.0 vCPU-hours."]}}